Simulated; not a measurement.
{"formula": "NiPdPt2O6", "space_group": "Cmmm", "property": "effective masses", "method": {"name": "r²SCAN+U without spin–orbit coupling or phonons, as the bare bands' conductivity masses, averaged over each edge's carriers at 300 K", "program": "The DFT code and BoltzTraP2 26.3.1", "known_error": "We have no test on magnets, whose masses depend strongly on the functional and the U."}, "notes": ["A carrier's mass is the harmonic mean over directions.", "The distance to the next band is the least at one k-point, among the states within 0.1 eV of the edge.", "The moments are held in their order, which a real crystal may have lost at 300 K. Another order, even of nearly the same energy, can halve or double a heavy mass.", "These masses can depend strongly on the U, and with the same U two codes differed by a quarter in one of our tests. Real carriers in such a crystal may hop as small polarons, which are left out.", "The remaining notes are on the crystal's structure and ground state.", "In our tests on oxides of divalent Mn or Ni, the gap in r²SCAN with a U was mostly too narrow, by up to 1.8 eV.", "r²SCAN+U can choose the wrong magnetic order, or give one to a crystal that really has none."], "caution": "Some of these results are doubtful; see the notes after them.", "values": {"electron_mass_mₑ": 1.9, "electron_masses_by_direction_mₑ": {"along c": 1.5, "along b": 1.7, "along a": 3.0}, "electron_density_of_states_mass_mₑ": 4.4, "effective_density_of_conduction_states_at_300_K_per_cm3": 2.3e+20, "distance_to_the_next_conduction_band_of_its_spin_eV": 0.02, "hole_mass_mₑ": 1.5, "hole_masses_by_direction_mₑ": {"along c": 0.52, "along b": 14, "along a": 30}, "hole_density_of_states_mass_mₑ": 5.1, "effective_density_of_valence_states_at_300_K_per_cm3": 2.9e+20, "distance_to_the_next_valence_band_of_its_spin_eV": 0.83}, "structure": {"cell": {"a": 7.124, "b": 9.904, "c": 3.144}, "sites": [["Ni", "2a", 0, 0, 0], ["Pd", "2b", 0.5, 0, 0], ["Pt", "4f", 0.25, 0.25, 0.5], ["O", "4j", 0, 0.1471, 0.5], ["O", "8p", 0.2101, 0.3723, 0]], "relaxed_in": "r²SCAN+U (U = 2.4 eV on Ni)", "starting_structure": "a calculated one, made by putting other elements into a structure from the Materials Project or the Crystallography Open Database and relaxing it with the learned potential PET-OMat"}, "ground_state": {"method": "r²SCAN+U", "program": "dft", "energy_above_hull_meV_per_atom": 0, "magnetic_order": "antiferromagnetic"}, "notes_on_the_results": {"notes": ["The gap of these bands, 1.06 eV, is well under HSE06's, 2.10, but HSE06 can overstate the gaps of such compounds, so either may be the nearer.", "The magnetic cell is twice as large as the crystal's primitive cell. That folds the bands, so the next band can be the same one, brought from another wavevector."]}, "run_times": {"this_property": ["r²SCAN+U single point with band energies, 7 runs (20 atoms, 180 k-points, spin-polarised): from 18 s (bands at 1 k-point) to 63 s (bands at 253 k-points) on 16 vCPUs (AMD EPYC), summing to 5.1 min.", "BoltzTraP2, band interpolation and Boltzmann transport (20 atoms, 8 bands, 585 irreducible k-points): 29 s on 4 vCPUs (AMD EPYC).", "Together these used 83 vCPU-minutes."]}}